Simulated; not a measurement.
{"formula": "CaRh2O4", "space_group": "Pnma", "property": "phonon spectrum", "method": {"name": "harmonic phonons by finite displacements in r²SCAN", "program": "The DFT code for the forces and phonopy 4.13 for the interpolation, with our own scripts for the force constants and sums", "known_error": "In our tests of r²SCAN on insulators without moments, the highest optical frequency at Γ, without any longitudinal shift, was typically 1.3% from the measured one (91 crystals) and the entropy at 298 K 1.2% (62), with nine in ten within about 6 and 4%, but one soft polar mode was 30% too low."}, "notes": ["The force constants are from frozen waves at 10 distinct wavevectors, on a superlattice that is at least 12 Å across.", "The LO–TO splitting is from Born charges and ε∞ found by perturbation theory with r²SCAN.", "The optical frequencies at Γ are without the shift of the longitudinal modes.", "The sums over the modes are given whether or not the crystal survives to each temperature, and leave out anharmonicity and thermal expansion.", "An instability between the calculated wavevectors could be missed, as could a weak one to a uniform strain.", "The Debye temperature is that of a Debye spectrum with the same mean frequency, and can lie far from the usual one, which rests on the sound waves.", "The dispersion's lines are in the reciprocal axes of the conventional cell, and run from Γ up to the wave that doubles the primitive cell. A point with * is interpolated, which is least sure for the lowest branches, and can make a real mode imaginary. At ζ = 0 the longitudinal modes have their shift for that direction.", "Wavevectors q are in the reciprocal axes of the conventional cell.", "The remaining notes are on the crystal's structure and ground state.", "In our tests on compounds of Rh, Ir, Pd, Pt or Au with oxygen or a halogen, the gap in r²SCAN was typically 30 to 50% narrower than HSE06's, which may itself be too wide."], "values": {"has_imaginary_modes": false, "highest_frequency_cm-1": 668, "optical_frequencies_at_gamma_cm-1": [97, 100, 100, 102, 108, 134, 139, 142, 153, 156, 157, 162, 168, 169, 179, 179, 185, 190, 195, 197, 197, 212, 217, 218, 224, 232, 236, 247, 250, 263, 263, 267, 275, 278, 279, 292, 307, 388, 423, 437, 448, 464, 467, 479, 481, 481, 482, 487, 488, 490, 493, 494, 494, 496, 501, 502, 503, 512, 515, 522, 528, 531, 536, 537, 537, 540, 549, 552, 570, 571, 572, 574, 584, 596, 598, 599, 604, 646, 647, 651, 662], "highest_longitudinal_frequency_at_gamma_cm-1": 668, "frequencies_at_zone_boundary_cm-1": {"q = (0, 0, 1/2)": [49, 49, 60, 60, 104, 104, 118, 118, 125, 125, 141, 141, 159, 159, 160, 160, 170, 170, 177, 177, 191, 191, 206, 206, 208, 208, 225, 225, 239, 239, 256, 256, 260, 260, 276, 276, 286, 286, 298, 298, 400, 400, 448, 448, 465, 465, 481, 481, 483, 483, 484, 484, 491, 491, 493, 493, 501, 501, 502, 502, 514, 514, 525, 525, 537, 537, 538, 538, 548, 548, 568, 568, 574, 574, 584, 584, 598, 598, 601, 601, 649, 649, 666, 666], "q = (1/2, 0, 0)": [57, 57, 61, 61, 111, 111, 115, 115, 118, 118, 139, 139, 155, 155, 169, 169, 175, 175, 184, 184, 198, 198, 205, 205, 212, 212, 213, 213, 232, 232, 246, 246, 260, 260, 278, 278, 284, 284, 304, 304, 401, 401, 432, 432, 479, 479, 481, 481, 482, 482, 486, 486, 490, 490, 504, 504, 504, 504, 514, 514, 525, 525, 530, 530, 537, 537, 537, 537, 551, 551, 563, 563, 568, 568, 574, 574, 597, 597, 602, 602, 647, 647, 657, 657], "q = (1/2, 0, 1/2)": [81, 81, 83, 83, 88, 88, 89, 89, 142, 142, 142, 142, 166, 166, 168, 168, 169, 169, 176, 176, 191, 191, 196, 196, 201, 201, 215, 215, 246, 246, 249, 249, 268, 268, 273, 273, 286, 286, 300, 300, 400, 400, 426, 426, 479, 479, 481, 481, 482, 482, 487, 487, 488, 488, 503, 503, 505, 505, 517, 517, 525, 525, 526, 526, 536, 536, 537, 537, 551, 551, 563, 563, 569, 569, 574, 574, 598, 598, 600, 600, 654, 654, 655, 655], "q = (0, 1/2, 1/2)": [170, 170, 173, 173, 188, 188, 189, 189, 201, 201, 206, 206, 217, 217, 222, 222, 225, 225, 229, 229, 231, 231, 240, 240, 246, 246, 254, 254, 286, 286, 301, 301, 310, 310, 321, 321, 328, 328, 338, 338, 393, 393, 399, 399, 453, 453, 460, 460, 471, 471, 474, 474, 484, 484, 488, 488, 501, 501, 505, 505, 510, 510, 511, 511, 534, 534, 534, 534, 540, 540, 541, 541, 546, 546, 557, 557, 596, 596, 596, 596, 624, 624, 627, 627], "q = (0, 1/2, 0)": [170, 170, 173, 173, 188, 188, 190, 190, 201, 201, 207, 207, 213, 213, 220, 220, 226, 226, 230, 230, 234, 234, 240, 240, 246, 246, 253, 253, 286, 286, 303, 303, 308, 308, 319, 319, 332, 332, 335, 335, 390, 390, 401, 401, 448, 448, 462, 462, 472, 472, 473, 473, 485, 485, 487, 487, 502, 502, 506, 506, 510, 510, 512, 512, 532, 532, 534, 534, 543, 543, 544, 544, 548, 548, 549, 549, 596, 596, 597, 597, 624, 624, 627, 627], "q = (1/2, 1/2, 1/2)": [170, 170, 170, 170, 188, 188, 188, 188, 204, 204, 204, 204, 220, 220, 220, 220, 227, 227, 227, 227, 238, 238, 238, 238, 250, 250, 250, 250, 293, 293, 293, 293, 317, 317, 317, 317, 332, 332, 332, 332, 399, 399, 399, 399, 456, 456, 456, 456, 468, 468, 468, 468, 483, 483, 483, 483, 499, 499, 499, 499, 511, 511, 511, 511, 527, 527, 527, 527, 547, 547, 547, 547, 556, 556, 556, 556, 596, 596, 596, 596, 626, 626, 626, 626], "q = (1/2, 1/2, 0)": [171, 171, 171, 171, 188, 188, 188, 188, 202, 202, 202, 202, 218, 218, 218, 218, 229, 229, 229, 229, 238, 238, 238, 238, 250, 250, 250, 250, 292, 292, 292, 292, 317, 317, 317, 317, 331, 331, 331, 331, 399, 399, 399, 399, 454, 454, 454, 454, 468, 468, 468, 468, 484, 484, 484, 484, 500, 500, 500, 500, 513, 513, 513, 513, 529, 529, 529, 529, 544, 544, 544, 544, 556, 556, 556, 556, 596, 596, 596, 596, 626, 626, 626, 626]}, "dispersion_cm-1": {"(ζ, 0, 0)": {"ζ = 0": [0, 0, 0, 97, 100, 100, 102, 108, 134, 139, 142, 153, 156, 157, 162, 168, 169, 179, 179, 185, 190, 195, 197, 197, 212, 218, 218, 224, 232, 236, 247, 260, 263, 263, 275, 278, 279, 292, 292, 307, 389, 423, 437, 448, 464, 467, 481, 481, 482, 487, 488, 490, 492, 493, 494, 494, 501, 502, 503, 512, 515, 522, 526, 528, 531, 536, 537, 540, 549, 552, 561, 571, 571, 572, 574, 588, 596, 598, 599, 604, 647, 647, 651, 662], "ζ = 1/4*": [29, 30, 60, 84, 88, 106, 107, 110, 130, 134, 145, 147, 153, 162, 164, 170, 173, 178, 180, 184, 189, 196, 197, 206, 211, 214, 214, 222, 229, 236, 247, 253, 261, 266, 277, 277, 281, 283, 300, 306, 391, 416, 434, 438, 469, 471, 481, 481, 483, 488, 488, 489, 490, 492, 499, 499, 502, 504, 508, 512, 519, 522, 527, 530, 532, 536, 537, 539, 548, 556, 558, 569, 570, 571, 572, 583, 597, 598, 600, 603, 647, 647, 653, 661], "ζ = 1/2": [57, 57, 61, 61, 111, 111, 115, 115, 118, 118, 139, 139, 155, 155, 169, 169, 175, 175, 184, 184, 198, 198, 205, 205, 212, 212, 213, 213, 232, 232, 246, 246, 260, 260, 278, 278, 284, 284, 304, 304, 401, 401, 432, 432, 479, 479, 481, 481, 482, 482, 486, 486, 490, 490, 504, 504, 504, 504, 514, 514, 525, 525, 530, 530, 537, 537, 537, 537, 551, 551, 563, 563, 568, 568, 574, 574, 597, 597, 602, 602, 647, 647, 657, 657]}, "(0, ζ, 0)": {"ζ = 0": [0, 0, 0, 97, 100, 100, 102, 108, 134, 139, 142, 153, 156, 157, 162, 168, 169, 179, 185, 190, 192, 195, 197, 197, 212, 217, 218, 224, 232, 236, 247, 250, 263, 263, 267, 275, 278, 279, 292, 307, 388, 423, 437, 448, 464, 467, 479, 481, 482, 482, 487, 488, 490, 494, 494, 496, 499, 501, 502, 503, 512, 515, 522, 528, 531, 537, 537, 540, 549, 552, 556, 570, 571, 572, 574, 584, 596, 598, 599, 646, 647, 651, 661, 662], "ζ = 1/4*": [96, 110, 140, 143, 146, 152, 158, 164, 167, 173, 178, 181, 189, 193, 197, 200, 207, 211, 213, 220, 224, 225, 237, 245, 246, 249, 249, 252, 252, 256, 258, 259, 265, 268, 269, 272, 280, 284, 285, 290, 401, 405, 406, 418, 438, 444, 458, 459, 465, 466, 477, 482, 488, 491, 494, 495, 497, 505, 506, 513, 513, 519, 519, 523, 529, 537, 539, 539, 548, 549, 552, 554, 564, 565, 567, 573, 609, 611, 618, 637, 637, 638, 642, 644], "ζ = 1/2": [170, 170, 173, 173, 188, 188, 190, 190, 201, 201, 207, 207, 213, 213, 220, 220, 226, 226, 230, 230, 234, 234, 240, 240, 246, 246, 253, 253, 286, 286, 303, 303, 308, 308, 319, 319, 332, 332, 335, 335, 390, 390, 401, 401, 448, 448, 462, 462, 472, 472, 473, 473, 485, 485, 487, 487, 502, 502, 506, 506, 510, 510, 512, 512, 532, 532, 534, 534, 543, 543, 544, 544, 548, 548, 549, 549, 596, 596, 597, 597, 624, 624, 627, 627]}, "(0, 0, ζ)": {"ζ = 0": [0, 0, 0, 97, 100, 100, 102, 108, 134, 139, 142, 153, 156, 157, 162, 168, 169, 179, 179, 187, 190, 195, 197, 197, 212, 217, 218, 224, 232, 236, 250, 263, 263, 267, 269, 278, 279, 283, 292, 307, 388, 424, 437, 448, 464, 467, 479, 481, 481, 482, 487, 488, 490, 493, 494, 494, 496, 501, 503, 505, 512, 515, 522, 528, 536, 537, 537, 540, 546, 549, 570, 570, 572, 574, 583, 584, 596, 598, 599, 604, 646, 651, 662, 668], "ζ = 1/4*": [24, 30, 54, 75, 89, 106, 106, 126, 133, 134, 146, 149, 153, 154, 157, 164, 173, 178, 180, 181, 182, 192, 197, 207, 213, 215, 218, 229, 235, 238, 252, 258, 259, 267, 271, 280, 281, 285, 292, 304, 391, 414, 443, 448, 464, 466, 480, 481, 482, 482, 486, 487, 490, 493, 493, 494, 498, 502, 503, 504, 513, 515, 522, 527, 537, 537, 537, 540, 547, 548, 569, 569, 573, 574, 583, 584, 597, 598, 599, 603, 647, 651, 663, 668], "ζ = 1/2": [49, 49, 60, 60, 104, 104, 118, 118, 125, 125, 141, 141, 159, 159, 160, 160, 170, 170, 177, 177, 191, 191, 206, 206, 208, 208, 225, 225, 239, 239, 256, 256, 260, 260, 276, 276, 286, 286, 298, 298, 400, 400, 448, 448, 465, 465, 481, 481, 483, 483, 484, 484, 491, 491, 493, 493, 501, 501, 502, 502, 514, 514, 525, 525, 537, 537, 538, 538, 548, 548, 568, 568, 574, 574, 584, 584, 598, 598, 601, 601, 649, 649, 666, 666]}}, "density_of_states": {"bin_width_cm-1": 40, "percent_of_modes": [0, 1, 2, 5, 10, 12, 11, 6, 1, 2, 3, 8, 15, 12, 5, 6, 2]}, "mean_frequency_cm-1": 376, "mean_frequency_by_element_cm-1": {"Ca": 228, "Rh": 252, "O": 476}, "debye_temperature_of_the_mean_frequency_K": 722, "widest_gap_cm-1": 50, "branch_groups": [{"branches": 40, "range_cm-1": [0, 338], "kinetic_energy_percent": {"Rh": 52, "Ca": 29, "O": 19}}, {"branches": 36, "range_cm-1": [388, 588], "kinetic_energy_percent": {"O": 92}}, {"branches": 8, "range_cm-1": [595, 668], "kinetic_energy_percent": {"O": 93}}], "zero_point_energy_meV_per_atom": 70.0, "vibrational_free_energy_meV_per_atom": {"50 K": 70, "100 K": 69, "200 K": 62, "298 K": 49, "600 K": -29, "1000 K": -186}, "vibrational_entropy_J_per_K_mol_atoms": {"50 K": 0.5, "100 K": 3.0, "200 K": 10.0, "298 K": 16.7, "600 K": 31.5, "1000 K": 43.6}, "isochoric_heat_capacity_J_per_K_mol_atoms": {"50 K": 1.6, "100 K": 6.3, "200 K": 14.3, "298 K": 18.7, "600 K": 23.1, "1000 K": 24.2}, "isochoric_specific_heat_at_298_K_J_per_g_K": 0.422, "mean_on_site_force_constant_N_per_m": {"Ca": 132, "Rh": 472, "O": 229}, "rms_displacement_along_one_axis_at_298_K_Å": {"Ca": 0.071, "Rh": 0.05, "O": 0.069}, "rms_displacement_along_one_axis_at_0_K_Å": {"Ca": 0.045, "Rh": 0.029, "O": 0.051}, "rms_displacement_by_axis_at_298_K_Å": {"Ca": {"a": 0.073, "b": 0.066, "c": 0.074}, "Rh": {"a": 0.052, "b": 0.047, "c": 0.05}, "O": {"a": 0.076, "b": 0.062, "c": 0.067}}}, "structure": {"cell": {"a": 9.027, "b": 3.116, "c": 10.775}, "sites": [["Ca", "4c", 0.2348, 0.25, 0.161], ["Rh", "4c", 0.0529, 0.25, 0.3838], ["Rh", "4c", 0.0911, 0.25, 0.9019], ["O", "4c", 0.0878, 0.25, 0.5733], ["O", "4c", 0.307, 0.25, 0.8323], ["O", "4c", 0.3818, 0.25, 0.5275], ["O", "4c", 0.4597, 0.25, 0.2888]], "relaxed_in": "r²SCAN", "starting_structure": "a measured one from the Crystallography Open Database"}, "ground_state": {"method": "r²SCAN", "program": "dft", "energy_above_hull_meV_per_atom": 0, "magnetic_order": "none"}, "notes_on_the_results": {"notes": ["The zone's boundary is listed only where a wave doubles the cell. The softest mode there has 65% of its kinetic energy on Rh, 22% on O and 12% on Ca, and moves the atoms mostly along a. O moves furthest."]}, "run_times": {"this_property": ["r²SCAN single point (28 atoms, 96 k-points): 34 s on 4 vCPUs (AMD EPYC).", "r²SCAN single point, 157 runs: from 16 s (28 atoms, 96 k-points) to 3.0 min (112 atoms, 24 k-points) on 16 vCPUs, summing to 2.8 h.", "r²SCAN DFPT permittivity and Born charges with their ground state (28 atoms, 84 k-points, further k-points of its own for the field's response): 64 s on 4 vCPUs (Intel Xeon 6975P-C).", "phonopy, phonon spectrum and thermal properties from given force constants (28 atoms): 6 s on 4 vCPUs (AMD EPYC).", "phonopy, phonon density of states from given force constants (28 atoms): 3 s on 4 vCPUs (AMD EPYC).", "phonopy, phonon dispersion from given force constants (28 atoms): 3 s on 4 vCPUs (AMD EPYC).", "Together these used 45 vCPU-hours."]}}